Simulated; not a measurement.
{"formula": "Na3YSc2Se6", "space_group": "C2/m", "property": "effective masses", "method": {"name": "r²SCAN without spin–orbit coupling or phonons, as the bare bands' conductivity masses, averaged over each edge's carriers at 300 K", "program": "The DFT code and BoltzTraP2 26.3.1", "known_error": "In our tests against HSE06 with spin–orbit coupling, r²SCAN's mean masses were 8% off for the electrons of 12 semiconductors and 13% off for the holes of nine, which were mostly too light."}, "notes": ["A carrier's mass is the harmonic mean over directions.", "The distance to the next band is the least at one k-point, among the states within 0.1 eV of the edge.", "Coordinates of k are in the reciprocal axes of the conventional cell.", "The remaining notes are on the crystal's structure and ground state.", "The gap in r²SCAN is typically 20 to 30% too narrow, by our tests."], "values": {"electron_mass_mₑ": 0.71, "electron_masses_by_direction_mₑ": {"along b": 0.58, "at 5° from a": 0.63, "at 5° from the normal to the ab plane": 1.1}, "electron_density_of_states_mass_mₑ": 1.6, "effective_density_of_conduction_states_at_300_K_per_cm3": 5.1e+19, "conduction_bottom_at": "zone-boundary point k = (0, 1, 0)", "distance_to_the_next_conduction_band_eV": 0.23, "hole_mass_mₑ": 0.66, "hole_masses_by_direction_mₑ": {"along a": 0.46, "along b": 0.47, "normal to the ab plane": 4.2}, "hole_density_of_states_mass_mₑ": 1.4, "effective_density_of_valence_states_at_300_K_per_cm3": 4e+19, "valence_top_at": "Γ", "distance_to_the_next_valence_band_eV": 0.0}, "structure": {"cell": {"a": 6.923, "b": 11.995, "c": 7.275, "beta": 108.55}, "sites": [["Na", "2a", 0, 0, 0], ["Na", "4g", 0, 0.3356, 0], ["Y", "2d", 0, 0.5, 0.5], ["Sc", "4h", 0, 0.1671, 0.5], ["Se", "4i", 0.229, 0, 0.7234], ["Se", "8j", 0.2474, 0.3273, 0.7231]], "relaxed_in": "r²SCAN", "starting_structure": "a calculated one from the Alexandria database"}, "ground_state": {"method": "r²SCAN", "program": "dft", "energy_above_hull_meV_per_atom": 7, "magnetic_order": "none"}, "notes_on_the_results": {"notes": ["Two bands meet at the valence top, to within 5 meV."]}, "run_times": {"this_property": ["r²SCAN single point with band energies, 6 runs (12 atoms, 36 k-points): from 9 s (bands at 64 k-points) to 25 s (bands at 320 k-points) on 16 vCPUs, summing to 95 s.", "BoltzTraP2, band interpolation and Boltzmann transport (12 atoms, 6 bands, 694 irreducible k-points): 22 s on 4 vCPUs (AMD EPYC).", "Together these used 27 vCPU-minutes."]}}